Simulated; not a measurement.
{"formula": "AuSbCl6", "space_group": "P-1", "property": "Bader charges", "method": {"name": "r²SCAN+rVV10, with Bader's analysis of the density", "program": "our DFT code", "known_error": "In our tests on over 100 crystals, our DFT code's and VASP's mean charges of an element differed by 0.01 e in the median, and by about 0.3 e at most, in perchlorates, where our DFT code's match a calculation with all the electrons."}, "notes": ["Sites are numbered by element in the order of the structure's list, and are given only where an element's atoms differ by 0.05 e or more.", "A Bader charge is not an oxidation state: in a salt it's usually smaller, and in an alloy it also counts how the atoms share the space.", "Our own script averages the atoms' charges, and gives any maximum of the density on a bond between two like atoms of a non-metal or metalloid to those atoms.", "The values leave out spin–orbit coupling.", "The remaining notes are on the crystal's structure and ground state.", "In our tests on compounds of Rh, Ir, Pd, Pt or Au with oxygen or a halogen, the gap in r²SCAN+rVV10 was typically 30 to 50% narrower than HSE06's, which may itself be too wide."], "structure": {"cell": {"a": 6.38, "b": 6.746, "c": 6.187, "alpha": 69.42, "beta": 60.84, "gamma": 71.93}, "sites": [["Au", "1a", 0, 0, 0], ["Sb", "1e", 0.5, 0.5, 0], ["Cl", "2i", 0.1328, 0.7215, 0.2754], ["Cl", "2i", 0.2499, 0.2752, 0.0481], ["Cl", "2i", 0.4615, 0.7235, 0.6233]], "relaxed_in": "r²SCAN+rVV10", "starting_structure": "a calculated one from the Alexandria database"}, "values": {"mean_charges_e": {"Au": 0.49, "Sb": 2.25, "Cl": -0.46}, "charges_of_unlike_sites_e": {"Cl1": -0.4, "Cl2": -0.48, "Cl3": -0.48}, "mean_basin_volumes_Å3": {"Au": 24.9, "Sb": 12.9, "Cl": 29.2}}, "ground_state": {"method": "r²SCAN+rVV10", "program": "our DFT code", "energy_above_hull_meV_per_atom": 40, "magnetic_order": "none"}, "run_times": {"this_property": ["Our DFT code, r²SCAN+rVV10 single point with Bader charges (8 atoms, 180 k-points): 9 s on 16 vCPUs (Intel Xeon)."]}}